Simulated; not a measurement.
{"formula": "Cs2PdCl2F4", "space_group": "I4/mmm", "property": "Bader charges", "method": {"name": "r²SCAN, with Bader's analysis of the density", "program": "our DFT code", "known_error": "In our tests on over 100 crystals, our DFT code's and VASP's mean charges of an element differed by 0.01 e in the median, and by about 0.3 e at most, in perchlorates, where our DFT code's match a calculation with all the electrons."}, "notes": ["A Bader charge is not an oxidation state: in a salt it's usually smaller, and in an alloy it also counts how the atoms share the space.", "Our own script averages the atoms' charges, and gives any maximum of the density on a bond between two like atoms of a non-metal or metalloid to those atoms.", "The remaining notes are on the crystal's structure and ground state.", "In our tests on compounds of Rh, Ir, Pd, Pt or Au with oxygen or a halogen, the gap in r²SCAN was typically 30 to 50% narrower than HSE06's, which may itself be too wide."], "structure": {"cell": {"a": 7.044, "c": 8.231}, "sites": [["Cs", "4d", 0, 0.5, 0.25], ["Pd", "2a", 0, 0, 0], ["Cl", "4e", 0, 0, 0.2812], ["F", "8h", 0.194, 0.194, 0]], "relaxed_in": "r²SCAN", "starting_structure": "a calculated one, made by putting other elements into a structure from the Materials Project or the Crystallography Open Database and relaxing it with the learned potential PET-OMat"}, "values": {"mean_charges_e": {"Cs": 0.92, "Pd": 1.58, "Cl": -0.44, "F": -0.63}, "mean_basin_volumes_Å3": {"Cs": 35.1, "Pd": 11.0, "Cl": 29.8, "F": 15.8}}, "ground_state": {"method": "r²SCAN", "program": "our DFT code", "energy_above_hull_meV_per_atom": 21, "magnetic_order": "none"}, "run_times": {"this_property": ["Our DFT code, r²SCAN single point with Bader charges (9 atoms, 192 k-points): 13 s on 4 vCPUs (Intel Xeon)."]}}